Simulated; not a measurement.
{"material": "amorphous SiO₂/largely crystalline HfO₂ with an oxide layer of 50% B and 50% Sc", "family": "dipole layers between amorphous silica and largely crystalline hafnia", "design": {"dopant": "B", "codopant": "Sc", "share": 50}, "added_cations_1e14_per_cm2": {"B": 3.63, "Sc": 3.63}, "method": "Learned potentials made this structure. NEP89 quenched the two films, and PET-MAD relaxed them, and then, with every mass set to 25 u, melted the middle of the stack at 5000 K, held it at 3200 K for 4.5 ps, cooled it to 1400 K in 9 ps and then to 100 K, and relaxed it. r²SCAN at 500 eV (PAW, Γ point, dipole correction) then relaxed it for up to 12 steps, towards 0.12 eV/Å. Atoms tagged 0 stayed where the potentials put them, and those tagged 2 moved as one body. The undoped stacks' and crystalline oxides' values were calculated beforehand in the DFT code, with the same PAW files. A threshold shift is the vacuum step of a blank, which is the same stack with a layer of HfO₂, less this stack's.", "check_against_measurements": "This method missed its check: for six elements, differences between mean shifts were 0.32 V off, where 0.25 was allowed and predicting no change gives 0.44. That supports a large change's direction, and not its size. The other quantities are unchecked. No measured shift was compared for B. Measured with Sc alone, in other stacks: −0.05 V for a whole film of its oxide, with fixed charge taken out (Adachi et al., ECS Transactions 11(4), 157, 2007).", "limits": "There is no silicon channel, gate metal or fixed charge, and the layer was put at the interface by hand. The potentials have no explicit long-range electrostatics. PET-MAD's energies favour large dipoles more than r²SCAN's do, so it probably exaggerates differences between layers. The slab's free faces can set its gap. The melt's height is fixed by an assumed volume for each oxide, which the added thickness mostly repeats.", "note": "This is one small glass. Its step scatters from glass to glass by 0.6 to 1.2 V, depending on the layer, so only the mean of many is a prediction. A state's shares are as the DFT code divides it among the atoms, and another division would give other shares.", "zero_of_the_shifts": "The blank only adds HfO₂ to HfO₂, which should shift nothing, yet its vacuum step lies 0.26 ± 0.05 V from that of the stack with no layer, for an unknown cause. So the zero of these shifts is unsure by about that much, and those from the blank were mostly more negative than the measured ones. This layer's mean shift is negative from the blank and positive from the stack with no layer, so the calculation doesn't show which way it moves a threshold.", "threshold_shift_of_all_cells_V": {"mean": -0.208, "standard_error": 0.075, "cells": 126, "mean_from_the_stack_with_no_layer": 0.061}, "r2SCAN": {"vacuum_step_hafnia_less_silica_eV": -0.709, "slab_gap_eV": 4.141, "highest_filled_state_shares": {"Si": 0.0, "O": 0.95, "Hf": 0.05, "B": 0.0, "Sc": 0.0}, "lowest_empty_state_shares": {"Si": 0.03, "O": 0.26, "Hf": 0.05, "B": 0.0, "Sc": 0.65}, "threshold_shift_V": -0.709, "largest_force_left_eV_per_angstrom": 0.109, "dopants": {"B": {"effective_coordination_number": 2.97, "oxygen_bond_angstrom": 1.376, "share_of_its_oxygens_on_Si": 0.33, "share_of_its_oxygens_on_Hf": 0.5}, "Sc": {"effective_coordination_number": 4.62, "oxygen_bond_angstrom": 2.049, "share_of_its_oxygens_on_Si": 0.56, "share_of_its_oxygens_on_Hf": 0.44}}, "Si_O_Si_bridges": 41, "oxygens_on_one_Si": 14, "O_O_bonds": 0}, "structure_from_the_learned_potentials": {"cell_angstrom": [10.5, 10.5, 29.0], "elements": "Si O O Si Si Si Si O O Si Si O Si O O O O O O Si O O Si O O O O Si O Si O Si O O O O O O Si O O O Si O Si O Si Si O Si O Si Si O O Si O O O O O O O Si O Si O O O O O O O O O Hf Hf Hf O O O Hf O Hf O Hf O Hf Hf Hf O O O Hf O O Hf Hf O O Hf Hf O O O Hf O O Hf O O Hf O O O O O Hf Hf O O Hf O O Hf O O Hf Hf O O O O O O O O O O O Hf O O O B Sc Sc O O O O O O O B Sc O O O O B Sc O B", "tags": "00011000001101010111011001100101111101110100111110001101111001001010101012121222221222212211211211212121112211121121212211221222211121121121112211111111111111111111", "positions_angstrom": [[0.76, 0.581, 6.155], [4.452, 4.374, 8.32], [8.65, 3.185, 7.044], [5.774, 4.266, 11.299], [8.573, 3.68, 10.329], [4.683, 7.5, 6.854], [5.706, 1.906, 6.247], [0.191, 9.733, 6.861], [2.17, 0.05, 5.502], [8.631, 1.666, 6.454], [6.638, 6.921, 11.071], [5.459, 5.871, 11.474], [9.533, 9.768, 8.004], [9.151, 8.483, 13.201], [4.379, 6.017, 6.241], [9.086, 3.997, 11.906], [1.183, 1.844, 7.08], [2.958, 9.689, 13.263], [7.569, 0.349, 17.57], [10.431, 4.43, 12.778], [5.341, 3.475, 5.982], [6.091, 8.357, 11.502], [9.304, 7.11, 12.36], [3.704, 10.429, 7.757], [3.813, 7.754, 8.21], [3.497, 1.848, 13.275], [1.396, 8.04, 9.217], [9.352, 4.511, 7.647], [2.787, 3.875, 6.344], [4.824, 6.797, 16.001], [4.206, 8.718, 5.864], [8.416, 9.904, 13.352], [10.074, 9.823, 9.532], [9.302, 0.752, 13.504], [5.184, 0.162, 12.49], [5.651, 10.345, 9.852], [7.197, 1.58, 5.704], [7.576, 10.378, 11.956], [3.613, 3.375, 9.352], [3.181, 4.258, 13.489], [8.646, 0.603, 7.697], [4.229, 3.852, 10.826], [1.56, 3.396, 7.291], [2.054, 3.38, 8.836], [4.015, 0.353, 13.591], [1.133, 4.516, 11.77], [2.911, 7.505, 9.522], [2.482, 8.618, 12.171], [3.408, 8.432, 10.826], [7.62, 7.162, 8.003], [9.89, 1.242, 5.461], [4.726, 0.668, 8.787], [6.072, 9.945, 11.376], [0.023, 3.403, 14.018], [8.622, 8.436, 8.0], [0.351, 8.635, 10.294], [7.093, 6.92, 9.524], [3.861, 1.774, 9.589], [6.236, 3.495, 12.632], [9.582, 4.357, 9.244], [0.354, 4.46, 7.012], [9.92, 7.433, 10.894], [4.675, 0.869, 5.527], [4.265, 4.461, 6.696], [1.081, 9.225, 11.61], [3.661, 10.243, 6.132], [2.867, 6.001, 9.993], [8.454, 5.859, 7.418], [7.008, 4.224, 10.22], [5.608, 1.663, 7.864], [8.446, 2.103, 10.48], [6.298, 7.531, 7.116], [2.457, 5.349, 19.088], [6.549, 1.623, 23.536], [8.004, 8.668, 18.522], [5.111, 1.622, 22.011], [6.372, 3.933, 14.913], [10.366, 5.117, 22.006], [6.223, 10.371, 21.724], [8.994, 5.116, 23.475], [3.697, 6.877, 21.531], [10.361, 1.621, 22.008], [10.169, 5.136, 19.904], [5.108, 8.623, 22.016], [3.695, 10.375, 21.528], [7.696, 10.37, 23.108], [8.955, 3.362, 21.523], [3.864, 6.916, 19.404], [7.699, 6.869, 23.109], [7.699, 3.366, 23.106], [2.321, 7.17, 12.919], [4.487, 3.176, 15.014], [3.737, 8.627, 23.488], [0.689, 5.069, 18.029], [4.61, 3.344, 17.786], [8.949, 6.872, 21.524], [3.404, 10.296, 19.331], [5.904, 1.505, 17.92], [1.297, 8.622, 23.536], [7.72, 5.417, 19.319], [2.446, 6.872, 23.113], [8.836, 3.518, 19.5], [6.232, 3.37, 21.715], [9.752, 10.167, 17.71], [10.227, 1.844, 15.918], [3.35, 3.356, 19.408], [0.982, 3.369, 21.716], [6.554, 5.118, 23.536], [0.679, 1.649, 18.147], [6.502, 2.093, 16.122], [2.284, 1.625, 19.635], [2.448, 3.369, 23.11], [1.944, 3.285, 17.841], [2.506, 8.282, 18.867], [0.975, 6.871, 21.722], [4.8, 1.445, 19.702], [0.973, 10.372, 21.722], [8.942, 7.124, 19.423], [2.444, 10.373, 23.112], [8.989, 8.621, 23.479], [7.158, 4.594, 16.584], [8.28, 1.229, 15.563], [3.739, 1.622, 23.485], [3.704, 3.368, 21.527], [6.198, 4.758, 18.244], [6.224, 6.872, 21.725], [1.302, 5.119, 23.536], [10.36, 8.622, 22.008], [5.115, 5.119, 22.012], [1.142, 8.26, 16.015], [10.376, 8.448, 19.879], [9.913, 3.511, 17.849], [8.945, 10.372, 21.522], [4.87, 5.055, 19.903], [7.041, 2.887, 18.882], [6.549, 8.621, 23.539], [1.814, 10.478, 17.922], [7.96, 2.792, 14.331], [1.296, 1.625, 23.537], [10.052, 1.828, 19.782], [0.751, 8.711, 17.886], [4.782, 8.437, 15.96], [3.743, 5.12, 23.481], [8.989, 1.616, 23.481], [4.589, 9.768, 16.183], [2.884, 4.036, 16.078], [1.579, 6.78, 14.945], [5.747, 5.972, 14.978], [1.853, 2.57, 15.306], [7.848, 6.499, 12.057], [1.117, 5.177, 16.076], [7.568, 10.016, 14.725], [4.44, 0.149, 15.145], [10.188, 6.835, 17.858], [3.68, 3.069, 13.862], [2.853, 5.384, 11.869], [5.089, 6.466, 17.65], [3.334, 6.2, 15.786], [4.595, 10.353, 17.482], [10.124, 6.018, 13.292], [8.43, 9.843, 18.006], [8.122, 2.063, 12.438], [4.773, 8.677, 19.901], [0.537, 2.614, 15.058]]}, "structure_after_r2SCAN": {"cell_angstrom": [10.5, 10.5, 29.0], "elements": "Si O O Si Si Si Si O O Si Si O Si O O O O O O Si O O Si O O O O Si O Si O Si O O O O O O Si O O O Si O Si O Si Si O Si O Si Si O O Si O O O O O O O Si O Si O O O O O O O O O Hf Hf Hf O O O Hf O Hf O Hf O Hf Hf Hf O O O Hf O O Hf Hf O O Hf Hf O O O Hf O O Hf O O Hf O O O O O Hf Hf O O Hf O O Hf O O Hf Hf O O O O O O O O O O O Hf O O O B Sc Sc O O O O O O O B Sc O O O O B Sc O B", "tags": "00011000001101010111011001100101111101110100111110001101111001001010101012121222221222212211211211212121112211121121212211221222211121121121112211111111111111111111", "positions_angstrom": [[0.76, 0.581, 6.155], [4.452, 4.374, 8.32], [8.65, 3.185, 7.044], [5.756, 4.313, 11.229], [8.53, 3.704, 10.288], [4.683, 7.5, 6.854], [5.706, 1.906, 6.247], [0.191, 9.733, 6.861], [2.17, 0.05, 5.502], [8.631, 1.666, 6.454], [6.611, 6.976, 11.068], [5.437, 5.91, 11.433], [9.533, 9.768, 8.004], [9.185, 8.512, 13.225], [4.379, 6.017, 6.241], [9.068, 4.012, 11.849], [1.183, 1.844, 7.08], [3.06, 9.772, 13.137], [7.6, 0.528, 17.469], [10.432, 4.469, 12.682], [5.341, 3.475, 5.982], [6.03, 8.397, 11.511], [9.29, 7.156, 12.349], [3.704, 10.429, 7.757], [3.813, 7.754, 8.21], [3.507, 1.944, 13.134], [1.366, 8.077, 9.192], [9.352, 4.511, 7.647], [2.787, 3.875, 6.344], [4.839, 6.922, 15.831], [4.206, 8.718, 5.864], [8.453, 9.94, 13.318], [10.057, 9.867, 9.528], [9.332, 0.797, 13.434], [5.296, 0.318, 12.416], [5.686, 10.348, 9.814], [7.197, 1.58, 5.704], [7.651, 10.331, 11.88], [3.608, 3.372, 9.343], [3.12, 4.334, 13.414], [8.646, 0.603, 7.697], [4.212, 3.885, 10.798], [1.56, 3.396, 7.291], [2.054, 3.38, 8.836], [4.072, 0.473, 13.468], [1.097, 4.611, 11.64], [2.877, 7.531, 9.484], [2.501, 8.696, 12.102], [3.4, 8.472, 10.754], [7.62, 7.162, 8.003], [9.89, 1.242, 5.461], [4.726, 0.668, 8.787], [6.122, 9.979, 11.337], [0.096, 3.429, 13.888], [8.622, 8.436, 8.0], [0.344, 8.686, 10.283], [7.09, 6.972, 9.528], [3.87, 1.774, 9.595], [6.244, 3.537, 12.545], [9.582, 4.357, 9.244], [0.354, 4.46, 7.012], [9.908, 7.498, 10.891], [4.675, 0.869, 5.527], [4.265, 4.461, 6.696], [1.092, 9.304, 11.574], [3.661, 10.243, 6.132], [2.832, 6.024, 9.927], [8.454, 5.859, 7.418], [6.986, 4.288, 10.147], [5.608, 1.663, 7.864], [8.355, 2.132, 10.426], [6.298, 7.531, 7.116], [2.463, 5.503, 18.888], [6.536, 1.773, 23.352], [8.037, 8.816, 18.341], [5.097, 1.772, 21.826], [6.41, 4.029, 14.775], [10.353, 5.267, 21.822], [6.21, 10.521, 21.539], [8.98, 5.266, 23.29], [3.684, 7.027, 21.347], [10.348, 1.771, 21.823], [10.166, 5.273, 19.717], [5.095, 8.773, 21.832], [3.682, 10.525, 21.344], [7.683, 10.52, 22.924], [8.942, 3.512, 21.339], [3.871, 7.057, 19.222], [7.686, 7.019, 22.924], [7.686, 3.516, 22.922], [2.31, 7.253, 12.839], [4.516, 3.281, 14.865], [3.724, 8.777, 23.304], [0.686, 5.19, 17.855], [4.602, 3.495, 17.595], [8.936, 7.022, 21.34], [3.411, 10.431, 19.156], [5.908, 1.656, 17.76], [1.284, 8.772, 23.351], [7.724, 5.568, 19.133], [2.433, 7.022, 22.929], [8.832, 3.656, 19.318], [6.219, 3.52, 21.531], [9.776, 10.331, 17.548], [10.292, 1.928, 15.792], [3.351, 3.494, 19.234], [0.969, 3.519, 21.531], [6.541, 5.268, 23.352], [0.693, 1.769, 18.002], [6.535, 2.225, 15.974], [2.281, 1.758, 19.47], [2.435, 3.519, 22.925], [1.936, 3.423, 17.703], [2.518, 8.412, 18.674], [0.962, 7.021, 21.538], [4.788, 1.603, 19.519], [0.96, 10.522, 21.538], [8.959, 7.257, 19.236], [2.431, 10.523, 22.928], [8.976, 8.771, 23.295], [7.183, 4.722, 16.43], [8.331, 1.332, 15.48], [3.726, 1.772, 23.3], [3.691, 3.518, 21.343], [6.205, 4.911, 18.072], [6.211, 7.022, 21.541], [1.289, 5.269, 23.351], [10.347, 8.772, 21.824], [5.102, 5.269, 21.828], [1.149, 8.385, 15.846], [10.386, 8.586, 19.689], [9.903, 3.632, 17.668], [8.932, 10.522, 21.337], [4.864, 5.194, 19.72], [7.025, 3.04, 18.719], [6.536, 8.771, 23.354], [1.838, 10.611, 17.749], [8.03, 2.89, 14.229], [1.283, 1.775, 23.353], [10.04, 1.97, 19.614], [0.768, 8.848, 17.715], [4.783, 8.561, 15.765], [3.729, 5.27, 23.296], [8.976, 1.766, 23.297], [4.624, 9.887, 16.033], [2.927, 4.151, 15.95], [1.576, 6.87, 14.826], [5.758, 6.085, 14.814], [1.932, 2.632, 15.203], [7.824, 6.565, 12.054], [1.133, 5.254, 15.907], [7.577, 10.123, 14.664], [4.496, 0.294, 15.015], [10.208, 6.968, 17.676], [3.67, 3.152, 13.752], [2.83, 5.455, 11.803], [5.118, 6.619, 17.477], [3.348, 6.314, 15.652], [4.634, 10.459, 17.329], [10.107, 6.036, 13.236], [8.462, 10.003, 17.864], [8.113, 2.089, 12.385], [4.766, 8.819, 19.724], [0.618, 2.676, 14.937]]}, "run_times": ["melt and quench of 2 cells with the learned potential PET-MAD, 64 runs (164 atoms): 2,344 to 6,112 s each on 4 vCPUs (AMD EPYC, Intel Xeon).", "r²SCAN relaxation, 128 runs (164 atoms): 100 to 1,274 s each on 16 vCPUs (AMD EPYC, Intel Xeon).", "HSE06 single point, 4 runs (164 atoms): 484 to 896 s each on 16 vCPUs (AMD EPYC, Intel Xeon)."]}